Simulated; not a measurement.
{"formula": "C7H5NO5Pb", "space_group": "P2_1/c", "property": "band gap", "method": {"name": "HSE06, without phonons or spin–orbit coupling, but for the values that name the coupling", "program": "dft", "known_error": "In our tests on 150 semiconductors to which it gave 1 to 4 eV, HSE06 missed the measured gap by 0.3 eV on average, and was up to about 1 eV too narrow in ionic ones."}, "notes": ["HSE06's band edges were sought on its k-mesh, at points where the ground state's bands lie at or near their edges, and where its own levels pointed to a narrower gap. So a place that symmetry doesn't fix is usually taken from those bands, and is only rough.", "The change that spin–orbit coupling makes to the gap is from HSE06 made self-consistent with it.", "Coordinates of k are in the reciprocal axes of the conventional cell."], "values": {"band_gap_eV": 3.69, "gap_type": "indirect", "valence_top_at": "Γ", "conduction_bottom_at": "zone-boundary point k = (0.5, 0, 0)", "least_direct_gap_eV": 3.81, "least_direct_gap_at": "near k = (0.3, 0, 0.01)", "band_gap_with_spin_orbit_eV": 3.65, "least_direct_gap_with_spin_orbit_eV": 3.77}, "structure": {"cell": {"a": 10.827, "b": 11.081, "c": 6.474, "beta": 90.03}, "sites": [["N", "4e", 0.2293, 0.0717, 0.154], ["H", "4e", 0.0466, 0.0194, 0.1577], ["H", "4e", 0.1154, 0.1001, 0.6074], ["H", "4e", 0.2473, 0.5948, 0.1741], ["H", "4e", 0.3419, 0.1477, 0.6082], ["H", "4e", 0.3873, 0.5529, 0.1555], ["Pb", "4e", 0.3135, 0.636, 0.7186], ["C", "4e", 0.0638, 0.2129, 0.1291], ["C", "4e", 0.0724, 0.738, 0.3687], ["C", "4e", 0.1086, 0.0957, 0.1452], ["C", "4e", 0.1482, 0.1923, 0.6179], ["C", "4e", 0.2732, 0.2181, 0.6196], ["C", "4e", 0.3102, 0.1624, 0.1401], ["C", "4e", 0.4454, 0.1316, 0.1548], ["O", "4e", 0.1025, 0.6522, 0.8592], ["O", "4e", 0.1473, 0.6507, 0.3747], ["O", "4e", 0.3101, 0.566, 0.0773], ["O", "4e", 0.4734, 0.029, 0.2288], ["O", "4e", 0.4789, 0.7092, 0.4053]], "relaxed_in": "r²SCAN+rVV10", "starting_structure": "a measured one from the Crystallography Open Database"}, "ground_state": {"method": "r²SCAN+rVV10", "program": "dft", "energy_above_hull_meV_per_atom": 155, "band_gap_eV": 2.73, "band_gap_with_spin_orbit_eV": 2.7, "magnetic_order": "none"}, "notes_on_the_results": {"notes": ["At their nearest, the two edges' k-points lie 0.29 Å⁻¹ apart."]}, "run_times": {"this_property": ["HSE06 single point with band energies (76 atoms, 12 k-points, bands at 7 k-points): 45 s on 32 vCPUs (AMD EPYC).", "HSE06 single point with band energies (76 atoms, 6 k-points, bands at 2 k-points): 29 s on 16 vCPUs (AMD EPYC).", "HSE06+SOC single point with band energies (76 atoms, 6 k-points, bands at 2 k-points): 2.2 min on 32 vCPUs (AMD EPYC).", "Together these used 1.7 vCPU-hours."]}}